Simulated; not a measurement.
{"formula": "BaCu4Sb2", "space_group": "R-3m", "property": "orbital make-up of the electronic states", "method": {"name": "r²SCAN, with Löwdin's projections of the states", "program": "our DFT code", "known_error": "In our tests on 61 crystals, our DFT code and VASP agreed within 0.05 eV on a centre and 1 point on a share nine times in ten, but another choice of orbitals often changes a share by 10 to 60% of itself, and typically moves a centre by 0.1 eV, or by 0.3 for an early metal's d and 0.7 for a metal's p."}, "notes": ["Our DFT code projects the states on free atoms' orbitals, made orthogonal by Löwdin's method, and our own script averages over energy, so counts and shares are approximate.", "A shell's centre is the mean energy of the middle 80% of its filled states, over all its element's atoms, and its marks are the means around their 10% and 90% points. Its count includes its share of the bonds, so a formally empty shell has one too.", "Energies are from the Fermi level, and states are counted down to −12 eV, or −17 for Ba 5p, Sb 5s and Sb 5p. A shell may have gaps between its marks, so its centre is a mean and needn't be a level. Weight in a distant band can pull a mark far out, and the centre too.", "Densities of states are of both spins, and are converged to about 5%, except beside narrow peaks and in dips. Those at the Fermi level are averaged over about 0.1 eV, so beside a steep edge they take in its tail.", "The rest of the states lies in shells that aren't named, such as most elements' outer s, or in no orbital, as between the atoms. Most metals' empty p shells aren't projected on, so their neighbours' counts and shares take in part of that weight.", "The empty d shell of Ba is projected on for the shares, and not for the counts.", "The d shell of Ba is wide enough to take in part of the neighbours' states, so its weight at the Fermi level can be too high.", "These states are calculated without spin–orbit coupling, which would split Ba 5p and Sb 5p."], "values": {"filled_shells": {"Ba 5p": {"electrons_per_atom": 6.0, "centre_eV": -14.16, "lower_mark_eV": -14.4, "upper_mark_eV": -13.5}, "Cu 3d": {"electrons_per_atom": 9.8, "centre_eV": -3.18, "lower_mark_eV": -4.3, "upper_mark_eV": -2.2}, "Sb 5s": {"electrons_per_atom": 1.7, "centre_eV": -9.98, "lower_mark_eV": -11.2, "upper_mark_eV": -4.7}, "Sb 5p": {"electrons_per_atom": 4.4, "centre_eV": -3.41, "lower_mark_eV": -6.0, "upper_mark_eV": -0.8}}, "states_at_the_fermi_level_per_eV_per_atom": 0.34, "mean_states_per_eV_per_atom_in_ranges_from_the_fermi_level": {"−1.5 to 0 eV": 0.39, "−0.3 to 0 eV": 0.29, "0 to 0.3 eV": 0.29, "0 to 1.5 eV": 0.22}, "shares_at_the_fermi_level_percent": {"Ba 5d": 35, "Sb 5p": 26, "Cu 3d": 14, "Sb 5s": 1, "the rest": 23}, "states_at_the_fermi_level_per_eV_per_atom_of_its_element": {"Ba 5d": 0.84, "Cu 3d": 0.085, "Sb 5s": 0.011, "Sb 5p": 0.32}}, "structure": {"cell": {"a": 4.368, "c": 26.094}, "sites": [["Ba", "3a", 0, 0, 0], ["Cu", "6c", 0, 0, 0.1414], ["Cu", "6c", 0, 0, 0.45], ["Sb", "6c", 0, 0, 0.2424]], "relaxed_in": "r²SCAN", "starting_structure": "a calculated one from the Alexandria database"}, "ground_state": {"method": "r²SCAN", "program": "our DFT code", "energy_above_hull_meV_per_atom": 88, "magnetic_order": "none"}, "notes_on_the_results": {"notes": ["Within 1.5 eV of the Fermi level the density of states, per eV and atom and averaged over about 0.1 eV, is highest (0.63) at the lower end of that range. Within 1.5 eV of the Fermi level it is lowest (0.12) at +1.15 eV."]}, "run_times": {"this_property": ["Our DFT code, r²SCAN single point with density of states, 2 runs (7 atoms, 10×10×10 k-mesh, 18×18×18 k-mesh for the density of states): 37 to 48 s each on 16 vCPUs (Intel Xeon).", "Of these, the runs added for the analysis of the shells (methods run: r²SCAN) used 13 vCPU-minutes.", "Of these, the runs added for the analysis of the Fermi level (methods run: r²SCAN) used 9.9 vCPU-minutes.", "A calculation may also rest on runs that weren't added for it."]}}